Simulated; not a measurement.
{"formula": "RbCoCl3", "space_group": "P6_3/mmc", "property": "relaxed structure and formation energy", "method": {"name": "r²SCAN+U+rVV10 (U = 2.3 eV on Co)", "program": "dft", "known_error": "On oxides and halides with a U in our tests, it missed measured formation enthalpies by 0.03 eV per atom and volumes by 2% on average. Its competing phases and elements may have used any of our builds. Put on one zero, their energies agreed within 0.13 meV per atom in nine of ten, but about one magnetic run in fifty ended in another state."}, "notes": ["A learned potential took the relaxation's first steps, and DFT finished it. No distortion of lower symmetry was looked for, except any that an order of spins or orbitals brings, so the crystal may be unstable against one.", "The hull is built from a list of measured and predicted phases of these elements, in the same method. Most of those were relaxed by a learned potential and then loosely by DFT, which in a few left the potential's cell as it was.", "The energies of the metals with a U, and of O₂, F₂ and Cl₂, each have a shift that is fitted to measured formation enthalpies.", "The formation energy is relative to bcc Rb, Co's fitted energy and Cl₂'s fitted energy.", "Our list of phases has no other structure of this formula, so none was compared.", "Its gap is called direct or indirect in the zone of the magnetic cell, which is twice as large as the crystal's primitive cell and folds its bands.", "In our tests on five chlorides and bromides, the gap in r²SCAN with a U was up to 1.5 eV too narrow.", "r²SCAN+U+rVV10 can choose the wrong magnetic order, or give one to a crystal that really has none."], "caution": "Some of these results are doubtful; see the notes after them.", "values": {"formation_energy_eV_per_atom": -1.569, "energy_above_hull_meV_per_atom": 0, "band_gap_eV": 2.94, "gap_is_direct": true, "least_direct_gap_eV": 2.94, "density_g_per_cm3": 3.37, "volume_Å3_per_atom": 24.68, "magnetic_order": "antiferromagnetic", "kind_of_order_is_decided_in_this_method": true, "net_moment_μB_per_formula_unit": 0.0, "dimensions_of_bonding": 3, "is_polar": false, "nearest_neighbours_Å": {"Co–Cl": 2.45, "Rb–Cl": 3.48}, "neighbours": {"Rb": "12 Cl (6 at 3.48 and 6 at 3.60 Å) [RbCl₁₂ anticuboctahedron]", "Co": "6 Cl at 2.45 Å [CoCl₆ octahedron]", "Cl": "2 Co at 2.45 Å (74° apart) and 4 Rb (2 at 3.48 and 2 at 3.60 Å)"}, "shortest_distances_of_other_pairs_Å": {"Co–Co": 2.95}, "lowest_mixture_of_other_formulas": [{"formula": "Rb2CoCl4", "space_group": "Pnma", "share_of_atoms": 0.7, "formation_energy_eV_per_atom": -1.768, "structure_is_from": "the Materials Project"}, {"formula": "CoCl2", "space_group": "R-3m", "share_of_atoms": 0.3, "formation_energy_eV_per_atom": -1.06, "structure_is_from": "the Materials Project"}], "energy_above_that_mixture_meV_per_atom": -13}, "structure": {"cell": {"a": 6.951, "c": 5.897}, "sites": [["Rb", "2c", "1/3", "2/3", 0.25], ["Co", "2a", 0, 0, 0], ["Cl", "6h", 0.8378, 0.6756, 0.25]], "relaxed_in": "r²SCAN+U+rVV10 (U = 2.3 eV on Co)", "before_relaxation": {"source": "a calculated one from the Materials Project", "space_group": "P6_3/mmc", "cell": {"a": 7.018, "c": 5.942}, "sites": [["Rb", "2c", "1/3", "2/3", 0.25], ["Co", "2a", 0, 0, 0], ["Cl", "6h", 0.8406, 0.6812, 0.25]]}}, "measured": ["The measured magnetic order is antiferromagnetic, at 1.5 K, by neutron diffraction, on a powder (Hänni et al., arXiv:2102.01099, 2021).", "The measured ordered moment of its Co atoms is 3.19 ± 0.14 μB, the moment's component along c, at 1.5 K, by neutron diffraction, on a powder (Hänni et al., arXiv:2102.01099, 2021).", "The measured Néel temperature is 28 K, by Mössbauer spectroscopy (quoted by Collins and Petrenko, arXiv:cond-mat/9706153, 1997).", "The measured melting point is 759 K, by differential scanning calorimetry (Hänni et al., arXiv:2102.01099, 2021).", "The measured refractive index is 1.74, for light polarised along c (Swanson et al., NBS Monograph 25, Section 6, 1968).", "The measured refractive index is 1.668, for light polarised in the basal plane (Swanson et al., NBS Monograph 25, Section 6, 1968).", "A real order can be non-collinear, or repeat over a longer distance than any of the few arrangements that are calculated.", "An ordered moment that is measured by neutrons includes the orbital part, and in an antiferromagnet is lowered by zero-point fluctuations of the spins, while a calculated one is the spin within a sphere."], "notes_on_the_results": {"notes": ["Through its 6 Cl, Co shares faces with 2 Co. That count leaves out Rb.", "The relaxed crystal is itself among the listed phases, one from the Materials Project, and the Materials Project or the COD lists a sample in its space group.", "Occupations of the d shells' natural orbitals, out of 1 for each spin, with U = 2.3 eV on Co: Co, majority 1.00 × 5 and minority 0.99 × 2, 0.14 × 2, 0.04.", "The electrons with a U may settle in several states, and this is the lowest that a search found in this cell."]}, "run_times": {"relaxation_and_ground_state": ["r²SCAN+U+rVV10 single point, 11 runs: from 7 s (10 atoms, 4×4×4 k-mesh, light settings) to 22 s (20 atoms, 32 k-points, spin-polarised, light settings) on 4 vCPUs (AMD EPYC), summing to 2.5 min.", "r²SCAN+U+rVV10 single point, 4 runs (20 atoms, spin-polarised): from 9 s (32 k-points, light settings) to 31 s (126 k-points) on 16 vCPUs (AMD EPYC), summing to 66 s.", "r²SCAN+U+rVV10 search for the lowest filling of the orbitals, 2 runs (spin-polarised, light settings): 30 s (20 atoms, 8 k-points) and 86 s (10 atoms, 12 k-points) on 4 vCPUs (AMD EPYC).", "r²SCAN+U+rVV10 relaxation, 2 runs (spin-polarised): 11 s (10 atoms, 4×4×4 k-mesh, 5 steps) and 27 s (20 atoms, 126 k-points, 4 steps) on 16 vCPUs (AMD EPYC).", "r²SCAN+U+rVV10 single point with band energies, 2 runs (20 atoms, 126 k-points, spin-polarised): 30 s (bands at 26 k-points) and 42 s (bands at 58 k-points) on 16 vCPUs (AMD EPYC).", "Together these used 65 vCPU-minutes."]}}